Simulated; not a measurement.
{"formula": "BaPd(SeO3)2", "space_group": "C2/c", "property": "relaxed structure and formation energy", "method": {"name": "r²SCAN", "program": "dft", "known_error": "On oxides and halides in our tests, it missed measured formation enthalpies by 0.07 eV per atom and volumes by 1% on average. Its competing phases and elements may have used any of our builds. Put on one zero, their energies agreed within 0.13 meV per atom in nine of ten, but about one magnetic run in fifty ended in another state."}, "notes": ["A learned potential took the relaxation's first steps, and DFT finished it. No distortion of lower symmetry was looked for, except any that an order of spins or orbitals brings, so the crystal may be unstable against one.", "The hull is built from a list of measured and predicted phases of these elements, in the same method. Most of those were relaxed by a learned potential and then loosely by DFT, which in a few left the potential's cell as it was.", "In our tests the cohesive energies of 22 transition metals missed by 0.4 eV per atom on average, and a compound carries its elements' errors in proportion.", "A label such as O1 counts that element's sites, in the structure's order.", "The formation energy is relative to bcc Ba, fcc Pd (ferromagnetic in r²SCAN, unlike the real metal; the moments lower that metal by about 10 meV per Pd atom), trigonal Se and O₂ molecules.", "Our list of phases has no other structure of this formula, so none was compared.", "In our tests on compounds of Rh, Ir, Pd, Pt or Au with oxygen or a halogen, the gap in r²SCAN was typically 30 to 50% narrower than HSE06's, which may itself be too wide."], "values": {"formation_energy_eV_per_atom": -1.391, "energy_above_hull_meV_per_atom": 0, "cohesive_energy_eV_per_atom": 4.21, "band_gap_eV": 1.94, "gap_is_direct": false, "least_direct_gap_eV": 2.24, "density_g_per_cm3": 4.78, "volume_Å3_per_atom": 17.29, "magnetic_order": "none", "dimensions_of_bonding": 3, "is_polar": false, "nearest_neighbours_Å": {"Se–O": 1.67, "Pd–O": 2.01, "Ba–O": 2.72}, "neighbours": {"Ba": "8 O at 2.72 to 3.02 Å [2 more O at 3.59 Å]", "Pd": "4 O (2 at 2.01 and 2 at 2.03 Å) [PdO₄ square, angles 86 to 94°]", "Se": "3 O (1 at 1.67, 1 at 1.73 and 1 at 1.74 Å) [SeO₃ trigonal pyramid]", "O1": "1 Se at 1.73 Å, 1 Pd at 2.01 Å (Se–O–Pd 119°) and 1 Ba at 2.72 Å", "O2": "1 Se at 1.74 Å, 1 Pd at 2.03 Å (Se–O–Pd 113°) and 1 Ba at 3.02 Å", "O3": "1 Se at 1.67 Å and 2 Ba at 2.78 and 2.80 Å"}, "shortest_distances_of_other_pairs_Å": {"Ba–Pd": 3.99}, "lowest_mixture_of_other_formulas": [{"formula": "BaSe2O5", "space_group": "P2_1/c", "share_of_atoms": 0.8, "formation_energy_eV_per_atom": -1.591, "structure_is_from": "the Materials Project"}, {"formula": "PdO", "space_group": "P4_2/mmc", "share_of_atoms": 0.2, "formation_energy_eV_per_atom": -0.586, "structure_is_from": "the Materials Project"}], "energy_above_that_mixture_meV_per_atom": -1}, "measured": ["Measured: band gap 2.15 eV (powder, diffuse reflectance absorption edge)."], "structure": {"cell": {"a": 8.332, "b": 5.212, "c": 15.933, "beta": 91.34}, "sites": [["Ba", "4e", 0, 0.034, 0.25], ["Pd", "4a", 0, 0, 0], ["Se", "8f", 0.1371, 0.4904, 0.0913], ["O", "8f", 0.0424, 0.217, 0.6023], ["O", "8f", 0.032, 0.2948, 0.4191], ["O", "8f", 0.1874, 0.4412, 0.1925]], "relaxed_in": "r²SCAN", "before_relaxation": {"source": "a calculated one from the Materials Project", "space_group": "C2/c", "cell": {"a": 8.299, "b": 5.314, "c": 16.262, "beta": 91.54}, "sites": [["Ba", "4e", 0, 0.0245, 0.25], ["Pd", "4a", 0, 0, 0], ["Se", "8f", 0.1306, 0.4928, 0.0933], ["O", "8f", 0.025, 0.2215, 0.6015], ["O", "8f", 0.0363, 0.2863, 0.418], ["O", "8f", 0.1783, 0.4514, 0.1947]]}}, "notes_on_the_results": {"notes": ["Through its 8 O, Ba shares edges with 2 Pd and 2 Se, and corners with 4 Ba and 4 Se. Through its 4 O, Pd shares edges with 2 Ba, and corners with 4 Se. Through its 3 O, Se shares an edge with 1 Ba, and corners with 2 Ba and 2 Pd.", "No moments survive from a start with parallel spins.", "The band gap is indirect, from Γ to the zone-boundary point k = (0.5, 0.5, 0). The least direct gap lies at the zone-boundary point k = (0.5, 0.5, 0). Here k is in the reciprocal axes of the conventional cell."]}, "run_times": {"relaxation_and_ground_state": ["r²SCAN single point (20 atoms, 24 k-points, spin-polarised): 16 s on 4 vCPUs (AMD EPYC).", "r²SCAN single point (20 atoms, 120 k-points): 12 s on 16 vCPUs (AMD EPYC).", "r²SCAN relaxation (20 atoms, 24 k-points, 9 steps): 14 s on 16 vCPUs (AMD EPYC).", "r²SCAN single point with band energies, 2 runs (20 atoms, 24 k-points): 9 s (bands at 28 k-points) and 12 s (bands at 57 k-points) on 16 vCPUs (AMD EPYC).", "Together these used 14 vCPU-minutes."]}}